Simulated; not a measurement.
{"formula": "Zr3Rh2CuAl3", "space_group": "P-62m", "property": "relaxed structure and formation energy", "method": {"name": "r²SCAN", "program": "dft", "known_error": "On alloys and other crystals with few anions or none in our tests, it missed measured formation enthalpies by 0.05 eV per atom and volumes by 1.5% on average. Its competing phases and elements may have used any of our builds. Put on one zero, their energies agreed within 0.13 meV per atom in nine of ten, but about one magnetic run in fifty ended in another state."}, "notes": ["A learned potential took the relaxation's first steps, and DFT finished it. No distortion of lower symmetry was looked for, except any that an order of spins or orbitals brings, so the crystal may be unstable against one.", "The hull is built from a list of measured and predicted phases of these elements, in the same method. Most of those were relaxed by a learned potential and then loosely by DFT, which in a few left the potential's cell as it was.", "In our tests the cohesive energies of 22 transition metals missed by 0.4 eV per atom on average, and a compound carries its elements' errors in proportion.", "The states at the Fermi level are averaged over about 0.1 eV.", "The formation energy is relative to ω-Zr (lower in r²SCAN than its usual form), fcc Rh, fcc Cu and fcc Al.", "Our list of phases has no other structure of this formula, so none was compared."], "structure": {"cell": {"a": 7.163, "c": 3.434}, "sites": [["Zr", "3f", 0.4057, 0, 0], ["Rh", "2d", "1/3", "2/3", 0.5], ["Cu", "1a", 0, 0, 0], ["Al", "3g", 0.7478, 0, 0.5]], "relaxed_in": "r²SCAN", "before_relaxation": {"source": "a calculated one from the Open Quantum Materials Database", "space_group": "P-62m", "cell": {"a": 7.196, "c": 3.45}, "sites": [["Zr", "3f", 0.4034, 0, 0], ["Rh", "2d", "1/3", "2/3", 0.5], ["Cu", "1a", 0, 0, 0], ["Al", "3g", 0.7455, 0, 0.5]]}}, "values": {"formation_energy_eV_per_atom": -0.773, "energy_above_hull_meV_per_atom": 7, "cohesive_energy_eV_per_atom": 5.51, "band_gap_eV": 0.0, "states_at_fermi_level_per_eV_per_atom": 0.31, "unenhanced_sommerfeld_coefficient_mJ_per_K2_per_mol_of_atoms": 0.73, "density_g_per_cm3": 6.79, "volume_Å3_per_atom": 16.96, "magnetic_order": "none", "dimensions_of_bonding": 3, "is_polar": false, "nearest_neighbours_Å": {"Cu–Al": 2.49, "Rh–Al": 2.73, "Zr–Rh": 2.77}, "neighbours": {"Zr": "4 Rh at 2.77 Å, 1 Cu at 2.91 Å, 6 Al (2 at 2.99 and 4 at 3.07 Å) and 2 Zr at 3.43 Å", "Rh": "3 Al at 2.73 Å and 6 Zr at 2.77 Å", "Cu": "6 Al at 2.49 Å and 3 Zr at 2.91 Å", "Al": "2 Cu at 2.49 Å, 2 Rh at 2.73 Å and 6 Zr (2 at 2.99 and 4 at 3.07 Å)"}, "shortest_distances_of_other_pairs_Å": {"Al–Al": 3.13, "Rh–Rh": 3.43, "Cu–Cu": 3.43}, "lowest_mixture_of_other_formulas": [{"formula": "ZrRhAl", "space_group": "P-62m", "share_of_atoms": 0.5, "formation_energy_eV_per_atom": -0.918, "structure_is_by_analogy": true}, {"formula": "Zr3RhCu2Al3", "space_group": "P-62m", "share_of_atoms": 0.5, "formation_energy_eV_per_atom": -0.641, "structure_is_from": "OQMD"}], "energy_above_that_mixture_meV_per_atom": 7}, "notes_on_the_results": {"notes": ["No lower state came from starting with parallel or opposed spins."]}, "run_times": {"relaxation_and_ground_state": ["The learned potential PET-MAD, first guess at the structure, which DFT may not use (9 atoms): 18 s on 4 vCPUs (AMD EPYC).", "r²SCAN single point, 10 runs: from 10 s (9 atoms, 250 k-points, light settings) to 29 s (18 atoms, 5×5×5 k-mesh, spin-polarised, light settings) on 4 vCPUs (AMD EPYC), summing to 2.8 min.", "r²SCAN single point (18 atoms, 180 k-points, spin-polarised, light settings): 24 s on 16 vCPUs (AMD EPYC).", "r²SCAN relaxation (9 atoms, 297 k-points, 5 steps): 23 s on 4 vCPUs (AMD EPYC).", "r²SCAN single point with band energies (9 atoms, 432 k-points, bands at 140 k-points): 9 s on 16 vCPUs (AMD EPYC).", "Together these used 23 vCPU-minutes."]}}